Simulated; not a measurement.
{"film": "amorphous InGaZnO₄ of low density (5.24 g/cm³)", "defect": "one added H", "method": "Plane-wave PAW DFT in VASP 6.6.1, with the potentials In_d, Ga_d_GW, Zn, O and H, at 450 eV, in a periodic amorphous cell of about 72 metal atoms, made self-consistent at the one k-point (¼, ¼, ¼). Each run begins with a rough one in PBEsol, which in a charged cell gives a BRMIX warning, as it starts from neutral atoms. Every run is a single point at a structure that r²SCAN relaxed in our DFT code, in a cell that a learned potential had quenched. A defect's structure is a minimum from a search about one site. It needn't be the lowest there, nor its charge the stable one. The cell has one defect for about 100 O, and a uniform background cancels any charge. Its O are matched to the perfect film's by the least movement, which also names any vacant site, and a distance from the defect is from the nearest of that site and its H. r²SCAN and LAK are meta-GGAs, and HSE06 is a screened hybrid. A quadrupole coupling, as NMR sees it, is C_Q = eQV_zz/h, where V_zz is the largest principal value in size of the electric field gradient at the nucleus, with the atoms at rest and no spin. η is that tensor's asymmetry, from 0 to 1, and near 1 the sign of C_Q means little. Q is 2.85783 for ²H, −25.58 for ¹⁷O, 772 for ¹¹⁵In, 107 for ⁷¹Ga and 122 for ⁶⁷Zn, in mb (Pyykkö, Mol. Phys. 116, 1328, 2018), the last good to 8%. The cores are frozen, so their polarisation is left out. The atoms described are any H, any hydroxyl's O, the nearest metal to any H on metal and, where electrons are trapped, the nearby metal or pair of metals whose spheres gain most s electrons in r²SCAN. Beside an H, those must also match the metals that hold the electrons in our DFT code. If that leaves no O or no metal, the most changed one is added, which is that within 4 Å whose 1s level the defect moves most, up or down. In, Ga and Zn count as bonded to O within 2.65, 2.35 and 2.5 Å, and to H within 2.45, 2.2 and 2.25, and H to O within 1.3.", "film's_making": "The film is modelled by 8 cubic, periodic and stoichiometric cells of 168 atoms, with no surface and no hydrogen of their own. A learned potential cooled each from a melt, at 10 K/ps from 1,900 to 700 K, in a swollen box that it then released, which left it less dense, with wider voids. r²SCAN relaxed the cells to zero pressure, though a cube keeps a shear stress of about 1 GPa, and aged them: it put a vacancy (neutral, and +2) or a proton at each O, or a hydride beside each metal atom, relaxed, undid that and relaxed again, and kept any form that was over 0.04 eV lower with no O–O or metal–metal bond. A wider search can still find lower ones. A sputtered or ALD film isn't made so, and its structure may differ.", "known_errors": "Against PySCF's r²SCAN with all electrons in 11 small molecules, the gradients at In, Ga and Zn were on average 10 to 12% too small with the usual potentials, and 2 to 4% with semicore ones, which free the next s and p shells. With either they were about 4% too small at O, and 3% too large at H. In four cells of amorphous InGaZnO₄, semicore potentials raised In's by 10%, Ga's by 9% and Zn's by 4%. No value here is corrected for that. In five defects' cells with the usual potentials, a cutoff of 600 eV or four k-points moved an element's in r²SCAN by under 1% on average. No larger cell was tried, and no second code has repeated a film.", "lab_check": "Against seven measured couplings of Zn, Ga and O in crystalline oxides and hydroxides, r²SCAN's median miss was 20%, which misses our bar of 15%, LAK's 20% and HSE06's 18%. r²SCAN's were 20 to 26% too small at three Ga, 43% at the one Zn, and up to 17% too large at three O. With semicore potentials, which we tried afterwards, its median miss was 18%. We found none at In or H, or in a film.", "series": "Quadrupole couplings: added H atoms in amorphous InGaZnO₄ of low density (5.24 g/cm³)", "cell": {"name": "cell 1, site 110", "atoms_with_no_defect": "In24 Ga24 Zn24 O96", "side_Å": 13.43, "film's_density_g/cm³": 5.24}, "charge": "−1", "hydrogen_is": "a hydroxyl", "atoms_within_4_Å_of_the_defect_or_described_below,_by_their_numbers_in_this_cell,_xyz_in_Å": "H 168: 0.00 0.00 0.00; O 107: 0.38 -0.74 0.49; Ga 31: 2.24 -0.25 0.83; O 157: 2.08 1.56 0.46; O 72: -2.27 -1.37 -0.31; Zn 71: -1.66 -0.88 -2.04; In 16: -0.95 -2.50 1.05; O 79: -0.88 1.30 2.42; Ga 30: -0.15 -0.39 3.02; O 110: 0.13 -1.88 -2.44; Ga 29: 1.32 -2.59 -1.24; O 127: 2.73 -1.41 -0.84; O 81: 1.62 0.26 2.73; In 11: 1.08 2.31 2.15; O 100: 1.83 1.08 -2.58; O 121: -1.23 0.43 -3.29; O 153: 0.36 -2.18 2.77; O 139: 0.57 -3.53 0.13; O 129: -2.09 -1.40 2.54; Zn 56: 2.72 2.28 -1.14; In 9: -3.67 -0.84 1.20; In 14: 0.65 -0.22 -4.02", "about_this_form": ["A wider search in r²SCAN has since found a lower form at this site and charge.", "In r²SCAN this form's highest filled level lies over the conduction edge or within 0.3 eV of it, so in a larger cell the band may take its electrons.", "Its H is bonded as at charge +1, and metals nearby trap the two further electrons. Except in Ga-rich films with no In, such forms nearly always lie over their site's form at +1 in HSE06, even with the Fermi level at the conduction edge.", "The film doesn't go back once this defect is undone, so its changes include a lasting rearrangement."], "nuclei": [{"nucleus": "²H of atom 168", "is": "a hydroxyl's H", "neighbours_(and_how_many_O_each_metal_has)": "nearest O at 0.964 and 2.64 Å; its O has Ga at 1.95 Å (5 O), In at 2.28 Å (6 O)", "C_Q_MHz": {"r²SCAN": 0.309, "LAK": 0.309, "HSE06": 0.31}, "η": {"r²SCAN": 0.05, "LAK": 0.06, "HSE06": 0.05}}, {"nucleus": "¹⁷O of atom 107", "is": "a hydroxyl's O", "neighbours_(and_how_many_O_each_metal_has)": "Ga at 1.95 Å (5 O), In at 2.28 Å (6 O); H at 0.964 Å", "from_the_defect_Å": 0.96, "in_the_perfect_film": "Ga at 1.89 Å (4 O), In at 2.06 Å (4 O), In at 2.22 Å (6 O)", "moved_from_there_Å": 0.25, "in_the_perfect_film_in_r²SCAN": {"C_Q_MHz": 5.34, "η": 0.25}, "C_Q_MHz": {"r²SCAN": -7.1, "LAK": -7.37, "HSE06": -7.07}, "η": {"r²SCAN": 0.8, "LAK": 0.73, "HSE06": 0.82}}, {"nucleus": "¹¹⁵In of atom 14", "is": "a metal with a share of the trapped electrons", "neighbours": "O at 2.12, 2.27 and 2.35 Å; nearest metal Zn at 3.06 Å", "from_the_defect_Å": 4.08, "in_the_perfect_film": "O at 2.03, 2.03, 2.06 and 2.11 Å; nearest metal Zn at 3.01 Å", "moved_from_there_Å": 2.4, "s_electrons_gained_in_r²SCAN": 0.28, "in_the_perfect_film_in_r²SCAN": {"C_Q_MHz": 272, "η": 0.56}, "C_Q_MHz": {"r²SCAN": -314, "LAK": -314, "HSE06": -336}, "η": {"r²SCAN": 0.65, "LAK": 0.63, "HSE06": 0.6}}], "other_atoms_within_4_Å": {"columns": "the atom (and its neighbours), its distance from the defect in Å, C_Q in MHz in the perfect film in r²SCAN, the same here in r²SCAN, LAK and HSE06, and η here in r²SCAN", "rows": ["Ga 31 (5 O, was 4 O) 2.40 -22.0 -19.7 -19.8 -20.3 0.74", "O 157 (InGaZn) 2.64 4.73 4.93 4.37 5.17 0.33", "O 72 (In3Zn) 2.67 3.68 2.95 2.83 2.99 0.88", "Zn 71 (4 O) 2.78 30.6 -32.9 -33.0 -34.8 0.44", "In 16 (6 O) 2.88 186 247 244 259 0.59", "O 79 (InGa2) 2.88 4.60 4.30 3.95 4.52 0.66", "Ga 30 (5 O) 3.05 -17.2 -15.2 -15.3 -15.8 1.00", "O 110 (InGaZn2, was InGaZn) 3.09 4.59 -2.95 -2.76 -3.19 0.20", "Ga 29 (4 O) 3.16 14.0 15.2 15.4 15.8 0.49", "O 127 (In2Ga2, was In2Ga) 3.18 -2.93 3.08 2.95 3.20 0.63", "O 81 (InGa2Zn) 3.18 -1.79 -1.73 -1.66 -1.78 0.32", "In 11 (5 O) 3.33 204 208 206 219 0.47", "O 100 (In2Zn2) 3.34 -3.23 2.58 2.34 2.67 0.62", "O 121 (In2Zn) 3.54 -5.28 4.38 4.01 4.59 0.59", "O 153 (InGa2) 3.54 5.49 5.40 5.01 5.64 0.30", "O 139 (InGaZn) 3.58 4.75 4.93 4.54 5.06 0.51", "O 129 (In2Ga2) 3.58 -2.19 -1.93 -1.88 -1.94 0.79", "Zn 56 (4 O) 3.73 23.0 21.2 21.6 21.4 0.73", "In 9 (5 O) 3.95 -219 -228 -225 -242 0.39"]}, "run_times": ["r²SCAN ground state, with core levels and field gradients, in VASP, 2 runs (168 to 169 atoms): 792 to 1,159 s each on 16 vCPUs (AMD EPYC).", "LAK ground state, with core levels and field gradients, in VASP (169 atoms): 1,495 s on 16 vCPUs (Intel Xeon).", "HSE06 ground state, with core levels and field gradients, in VASP (169 atoms): 2,564 s on 16 vCPUs (AMD EPYC)."]}